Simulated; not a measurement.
{"formula": "La4BiAsTe2", "space_group": "P2/m", "property": "electric field gradients and quadrupole couplings", "method": {"name": "r²SCAN+rVV10", "program": "dft", "known_error": "In our tests on 74 crystals, 83 quadrupole couplings of various elements lay typically 10% from the measured ones, and within 25% four times in five, though small ones can be far off."}, "notes": ["The gradients are for atoms at rest. Vzz is the tensor's principal value of largest size. A coupling is the size of eQVzz/h, for the isotope's tabulated quadrupole moment Q (Stone, IAEA, INDC(NDS)-0833, 2021, and for Bi arXiv:2503.19488). A site's number counts its element's sites in the structure's order. The gradients are calculated with harder PAW data than usual, which can change the gradients at elements other than Bi by about a tenth.", "Spin–orbit coupling is left out, which can move the gradients at and beside Bi and Te. In our tests it moved some heavy elements' by next to nothing, and Bi's in Bi₂Se₃ by over half."], "caution": "Some of these results are doubtful; see the notes after them.", "structure": {"cell": {"a": 7.891, "b": 4.526, "c": 7.91, "beta": 109.16}, "sites": [["La", "2m", 0.2303, 0, 0.7307], ["La", "2n", 0.239, 0.5, 0.2598], ["Bi", "1a", 0, 0, 0], ["As", "1f", 0, 0.5, 0.5], ["Te", "1e", 0.5, 0.5, 0], ["Te", "1g", 0.5, 0, 0.5]], "relaxed_in": "r²SCAN+rVV10", "starting_structure": "a calculated one from the Alexandria database"}, "values": {"sites": {"La1": {"Vzz_1e21_V_per_m2": -0.77, "asymmetry": 0.25, "isotope": "139La", "quadrupole_coupling_size_MHz": 3.83, "highest_NQR_line_MHz": 0.815}, "La2": {"Vzz_1e21_V_per_m2": 0.73, "asymmetry": 0.57, "isotope": "139La", "quadrupole_coupling_size_MHz": 3.65, "highest_NQR_line_MHz": 0.756}, "Bi": {"Vzz_1e21_V_per_m2": 3.52, "asymmetry": 0.12, "Vzz_axis": "at 54° to its shortest bond (to La)", "isotope": "209Bi", "quadrupole_coupling_size_MHz": 35.9, "highest_NQR_line_MHz": 5.98}, "As": {"Vzz_1e21_V_per_m2": 0.9, "asymmetry": 0.4, "isotope": "75As", "quadrupole_coupling_size_MHz": 6.74, "highest_NQR_line_MHz": 3.46}, "Te1": {"Vzz_1e21_V_per_m2": 1.9, "asymmetry": 0.33}, "Te2": {"Vzz_1e21_V_per_m2": 0.91, "asymmetry": 0.86}}}, "ground_state": {"method": "r²SCAN+rVV10", "program": "dft", "energy_above_hull_meV_per_atom": 20, "magnetic_order": "none"}, "notes_on_the_results": {"notes": ["At Bi, a coarser mesh of k-points changes the gradient by 5%.", "By Löwdin's projections, Bi's p orbital along the axis of Vzz holds 1.29 electrons, and the two across it 1.27 each on average. These counts move charge from anions to cations, so they compare only between sites with like neighbours, and to about 0.03 electron. In our tests an imbalance of under 0.2 electron followed the gradient poorly.", "At La1, La2, As, Te1 and Te2, a coarser mesh of k-points may change the gradient by up to a quarter, or by 0.04 × 10²¹ V/m² where it is small.", "Where the asymmetry is near 1, Vzz's sign and axis say little."]}, "run_times": {"this_property": ["r²SCAN+rVV10 single point with electric field gradients, 2 runs (8 atoms, 800 eV cutoff): 63 s (686 k-points) and 2.3 min (1,458 k-points) on 16 vCPUs (AMD EPYC).", "r²SCAN+rVV10 single point (8 atoms, 336 k-points): 20 s on 16 vCPUs (AMD EPYC).", "Together these used 59 vCPU-minutes."]}}